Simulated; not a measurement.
{"material": "amorphous Ta₀.₈Y₀.₂O₂.₃ on Si", "family": "amorphous insulators on silicon, germanium and other cubic channels", "design": {"channel": "Si", "host": "Ta", "guest": "Y", "share": 0.2, "nitrogen": 0}, "what": "one periodic stack of amorphous Ta₀.₈Y₀.₂O₂.₃ and Si(001), with two interfaces", "formula": "Ta27Y7O94Si88", "method": "A stack is periodic, with two abrupt interfaces on Si(001), and has no native oxide, interlayer, hydrogen or fixed charge. The insulator has just enough extra anions to take the electrons of the faces' cut bonds. The insulator was melted and quenched between the faces by the learned potential PET-MAD, with every mass set to 25 u, under restraints that keep the channel whole, its back bonds free of anions, the anions apart and the film unpolarised. Then r²SCAN relaxed it for up to about eight steps at one k-point, with the channel's inner planes held, and lined up the two sides by the potentials at their atoms. The insulator's edges are medians over 6 cells of the glass alone, which PET-MAD quenched and r²SCAN relaxed. They are from PBE0 with 1/ε∞ of exact exchange, in one snapshot of PET-MAD's zero-point and 300 K vibrations. The channel's edges are HSE06's at r²SCAN's lattice, with the valence edge raised as spin–orbit coupling raises r²SCAN's. The code is our DFT code, but for the channel's lattice and spin–orbit shift and the glass's ε∞, which are VASP's.", "check_against_measurements": {"summary": "This method failed its check, against internal photoemission from one group on 12 channels and photoemission from seven groups on silicon. Between channels, a change in the insulator's conduction edge over the channel's valence edge was 0.68 eV off (root mean square), where 0.5 was allowed and predicting no change gives 0.70. A change of insulator was 0.69 eV off for electrons, against 0.64, and 0.87 for holes, against 0.92. Without silica, both were about twice as far off as predicting no change. Against internal photoemission, the conduction edges of insulators other than silica lay 0.5 eV too low on silicon, on average, and 0.5 eV too high on germanium. Barriers for holes were 0.7 eV too high on average, and Al₂O₃'s and HfO₂'s on silicon 0.9 to 2.3 eV too high. Nine of the alloy channels weren't compared, SiGe among them. The channel's gap, which the barrier for electrons subtracts, is unchecked, as are the density, the permittivity and the bonds.", "properties": {}}, "caveats": ["The potential feels no long-range field, and it sets where the ions near the interface end up, and so the interface's dipole. Melting eight pairs again in r²SCAN moved their mean barriers by up to 0.7 eV, and the standard errors leave that out.", "A stack has a gap if r²SCAN gives it over 0.3 eV at its one k-point. The others are averaged in, and the mean is unsound if they are the majority.", "By our own rule, a cell is partly crystallised if its cations' strongest Bragg peak is over half a perfect crystal's. Glassy ones have 0.15 to 0.4 of it, and some lie between.", "The hybrid's gaps of these glasses can miss those of real films by about 2 eV either way. Silica's is 9.9 eV against a measured 8.9 (Afanas'ev and Stesmans, 2000)."], "against_photoemission": "This very pair wasn't compared. In the check's Ta₂O₅ on Si, the barrier for holes is 0.53 eV above one group's measured value. This design may miss by another amount.", "this_stack": {"electron_barrier_ev": 0.805, "hole_barrier_ev": 3.649, "r2scan_gap_at_one_k_point_ev": 0.656}, "mean_of_all_stacks": {"electron_barrier_ev": 0.759, "hole_barrier_ev": 3.694, "percent_with_a_gap": 90.0}, "partly_crystallised": false, "strongest_bragg_peak_of_the_cations": 0.195, "mean_atom_of_the_channel_faces": {"bonds_to_insulator_anions": 1.938, "bonds_to_insulator_cations": 0.0, "bonds_along_the_face": 0.0, "share_with_under_four_bonds": 0.062}, "largest_force_left_ev_angstrom": 0.508, "quench_ps": 13.8, "structure_from_learned_potential": {"lattice_angstrom": [[10.88, 0.0, 0.0], [0.0, 10.88, 0.0], [0.0, 0.0, 31.183]], "sites_fractional": [["Si", 0.0115, 0.9989, 0.4398], ["Si", 0.2112, 0.2176, 0.4414], ["Si", 0.0435, 0.546, 0.4389], ["Si", 0.244, 0.7516, 0.4257], ["Si", 0.4368, 0.9649, 0.4434], ["Si", 0.7575, 0.2828, 0.4345], ["Si", 0.5115, 0.539, 0.4347], ["Si", 0.7133, 0.7498, 0.4323], ["Si", 0.1239, 0.3779, 0.3974], ["Si", 0.3576, 0.1189, 0.3954], ["Si", 0.1148, 0.8799, 0.3879], ["Si", 0.3734, 0.6263, 0.3867], ["Si", 0.6109, 0.3811, 0.3938], ["Si", 0.8676, 0.1227, 0.3991], ["Si", 0.5983, 0.8854, 0.3931], ["Si", 0.8768, 0.6361, 0.3968], ["Si", 0.9961, 0.2515, 0.3524], ["Si", 0.2473, 0.0001, 0.3471], ["Si", 0.9941, 0.7482, 0.3477], ["Si", 0.247, 0.4923, 0.3488], ["Si", 0.4925, 0.2437, 0.3514], ["Si", 0.7425, 0.0019, 0.3519], ["Si", 0.499, 0.7524, 0.3462], ["Si", 0.7537, 0.5022, 0.3515], ["Si", 0.125, 0.125, 0.3053], ["Si", 0.375, 0.375, 0.3053], ["Si", 0.125, 0.625, 0.3053], ["Si", 0.375, 0.875, 0.3053], ["Si", 0.625, 0.125, 0.3053], ["Si", 0.875, 0.375, 0.3053], ["Si", 0.625, 0.625, 0.3053], ["Si", 0.875, 0.875, 0.3053], ["Si", 0.0, 0.0, 0.2617], ["Si", 0.25, 0.25, 0.2617], ["Si", 0.0, 0.5, 0.2617], ["Si", 0.25, 0.75, 0.2617], ["Si", 0.5, 0.0, 0.2617], ["Si", 0.75, 0.25, 0.2617], ["Si", 0.5, 0.5, 0.2617], ["Si", 0.75, 0.75, 0.2617], ["Si", 0.125, 0.375, 0.2181], ["Si", 0.375, 0.125, 0.2181], ["Si", 0.125, 0.875, 0.2181], ["Si", 0.375, 0.625, 0.2181], ["Si", 0.625, 0.375, 0.2181], ["Si", 0.875, 0.125, 0.2181], ["Si", 0.625, 0.875, 0.2181], ["Si", 0.875, 0.625, 0.2181], ["Si", 0.0, 0.25, 0.1744], ["Si", 0.25, 0.0, 0.1744], ["Si", 0.0, 0.75, 0.1744], ["Si", 0.25, 0.5, 0.1744], ["Si", 0.5, 0.25, 0.1744], ["Si", 0.75, 0.0, 0.1744], ["Si", 0.5, 0.75, 0.1744], ["Si", 0.75, 0.5, 0.1744], ["Si", 0.125, 0.125, 0.1308], ["Si", 0.375, 0.375, 0.1308], ["Si", 0.125, 0.625, 0.1308], ["Si", 0.375, 0.875, 0.1308], ["Si", 0.625, 0.125, 0.1308], ["Si", 0.875, 0.375, 0.1308], ["Si", 0.625, 0.625, 0.1308], ["Si", 0.875, 0.875, 0.1308], ["Si", 0.9992, 0.0014, 0.0885], ["Si", 0.2558, 0.2449, 0.0881], ["Si", 0.0017, 0.4971, 0.0856], ["Si", 0.2516, 0.7486, 0.0854], ["Si", 0.5019, 0.9962, 0.0852], ["Si", 0.7526, 0.248, 0.0865], ["Si", 0.4955, 0.502, 0.088], ["Si", 0.7525, 0.7442, 0.0868], ["Si", 0.1306, 0.3656, 0.0446], ["Si", 0.3751, 0.1212, 0.0417], ["Si", 0.1216, 0.8776, 0.0454], ["Si", 0.3736, 0.6195, 0.0401], ["Si", 0.62, 0.3738, 0.047], ["Si", 0.8784, 0.1218, 0.0423], ["Si", 0.6268, 0.8655, 0.042], ["Si", 0.873, 0.6167, 0.0411], ["Si", 0.0248, 0.229, 0.9997], ["Si", 0.2242, 0.0182, 0.9999], ["Si", 0.9864, 0.7639, 0.002], ["Si", 0.2753, 0.4588, 0.9993], ["Si", 0.4915, 0.2626, 0.0006], ["Si", 0.7796, 0.9666, 0.0016], ["Si", 0.522, 0.7217, 0.9968], ["Si", 0.7177, 0.5091, 0.0004], ["O", 0.6115, 0.8453, 0.6559], ["O", 0.5425, 0.4823, 0.6776], ["Ta", 0.711, 0.1541, 0.6535], ["O", 0.2166, 0.4654, 0.855], ["O", 0.0482, 0.643, 0.8436], ["O", 0.7945, 0.3523, 0.4774], ["O", 0.3741, 0.3115, 0.8917], ["O", 0.832, 0.7131, 0.8046], ["O", 0.1579, 0.643, 0.6701], ["Ta", 0.6732, 0.3143, 0.8171], ["O", 0.1927, 0.7586, 0.7797], ["O", 0.4964, 0.3246, 0.8009], ["O", 0.4016, 0.8479, 0.8655], ["Ta", 0.0043, 0.7414, 0.8008], ["O", 0.3658, 0.565, 0.5662], ["O", 0.5394, 0.1951, 0.6333], ["Ta", 0.1539, 0.0109, 0.8526], ["O", 0.8954, 0.5412, 0.6704], ["Ta", 0.1967, 0.9557, 0.6191], ["O", 0.2693, 0.6613, 0.9068], ["O", 0.4134, 0.6785, 0.6413], ["Ta", 0.4438, 0.1005, 0.6859], ["O", 0.8923, 0.8308, 0.6661], ["O", 0.0493, 0.1538, 0.8474], ["O", 0.4775, 0.8184, 0.7908], ["O", 0.2899, 0.0963, 0.8733], ["O", 0.2265, 0.9818, 0.7998], ["O", 0.7698, 0.0131, 0.6171], ["O", 0.6906, 0.8454, 0.5579], ["Ta", 0.2584, 0.6176, 0.6129], ["O", 0.7977, 0.2387, 0.6033], ["O", 0.4921, 0.3073, 0.5305], ["O", 0.1062, 0.1108, 0.4517], ["O", 0.3214, 0.7853, 0.7158], ["Ta", 0.1054, 0.3227, 0.8326], ["O", 0.683, 0.9111, 0.7863], ["O", 0.9717, 0.909, 0.479], ["Y", 0.8747, 0.2711, 0.7385], ["O", 0.5449, 0.6769, 0.7296], ["O", 0.1634, 0.8864, 0.8938], ["Ta", 0.2118, 0.65, 0.7271], ["O", 0.1245, 0.124, 0.9828], ["O", 0.082, 0.3027, 0.6569], ["O", 0.7067, 0.3877, 0.763], ["Y", 0.7631, 0.4496, 0.6269], ["O", 0.6282, 0.6206, 0.9813], ["O", 0.5811, 0.224, 0.8648], ["O", 0.46, 0.0313, 0.4881], ["O", 0.4915, 0.5382, 0.893], ["O", 0.4703, 0.0585, 0.8151], ["O", 0.8629, 0.1062, 0.6843], ["Ta", 0.4476, 0.3634, 0.6416], ["Ta", 0.562, 0.6847, 0.6685], ["Ta", 0.1515, 0.3408, 0.6076], ["Ta", 0.9742, 0.979, 0.7049], ["O", 0.7808, 0.1919, 0.798], ["Ta", 0.5599, 0.9288, 0.8458], ["O", 0.3165, 0.2717, 0.6001], ["O", 0.6277, 0.6304, 0.4448], ["O", 0.0584, 0.7054, 0.9629], ["Ta", 0.6488, 0.1179, 0.915], ["O", 0.7431, 0.3064, 0.6799], ["O", 0.5584, 0.428, 0.5997], ["Ta", 0.658, 0.7319, 0.7811], ["O", 0.7408, 0.417, 0.9601], ["O", 0.2682, 0.2535, 0.4865], ["O", 0.7029, 0.6524, 0.6291], ["Ta", 0.838, 0.5038, 0.5153], ["O", 0.0449, 0.2424, 0.5708], ["O", 0.6616, 0.5211, 0.527], ["O", 0.0312, 0.6259, 0.745], ["O", 0.339, 0.8474, 0.4509], ["Ta", 0.3345, 0.8798, 0.767], ["Ta", 0.3355, 0.4768, 0.8988], ["Ta", 0.8604, 0.373, 0.9161], ["O", 0.9056, 0.8138, 0.58], ["O", 0.4469, 0.5088, 0.48], ["Ta", 0.9103, 0.6823, 0.701], ["O", 0.7506, 0.413, 0.8586], ["O", 0.0286, 0.0216, 0.6141], ["O", 0.9707, 0.0837, 0.7534], ["O", 0.5206, 0.0051, 0.9013], ["O", 0.2084, 0.7888, 0.6039], ["Y", 0.0655, 0.5879, 0.9087], ["O", 0.3926, 0.3698, 0.9863], ["O", 0.2888, 0.9433, 0.9618], ["O", 0.1301, 0.5111, 0.5923], ["O", 0.7274, 0.0205, 0.9571], ["O", 0.411, 0.2687, 0.6961], ["O", 0.8676, 0.0378, 0.5365], ["O", 0.223, 0.4746, 0.9496], ["O", 0.0139, 0.3533, 0.7853], ["O", 0.9914, 0.4893, 0.4832], ["O", 0.0106, 0.3835, 0.8814], ["Y", 0.8455, 0.0062, 0.8091], ["O", 0.1503, 0.651, 0.4497], ["Ta", 0.7568, 0.8325, 0.6125], ["O", 0.5591, 0.2089, 0.9581], ["O", 0.8633, 0.6753, 0.5129], ["Ta", 0.4987, 0.4708, 0.538], ["O", 0.7625, 0.6852, 0.7283], ["O", 0.3482, 0.014, 0.6456], ["O", 0.2395, 0.0265, 0.5689], ["O", 0.9541, 0.8457, 0.7438], ["O", 0.3026, 0.4592, 0.644], ["Ta", 0.4048, 0.2043, 0.8422], ["Ta", 0.9199, 0.123, 0.5834], ["O", 0.7141, 0.0128, 0.8631], ["Y", 0.3659, 0.1526, 0.5334], ["O", 0.8763, 0.4607, 0.5689], ["Ta", 0.3228, 0.822, 0.9165], ["O", 0.9685, 0.3119, 0.961], ["O", 0.7356, 0.8393, 0.4733], ["O", 0.2606, 0.2613, 0.8119], ["O", 0.8817, 0.8647, 0.9871], ["O", 0.8626, 0.5552, 0.9109], ["O", 0.6398, 0.7718, 0.8497], ["O", 0.606, 0.5795, 0.8047], ["O", 0.0085, 0.8995, 0.8286], ["O", 0.3788, 0.0201, 0.7334], ["Ta", 0.8468, 0.8514, 0.5213], ["O", 0.4613, 0.7707, 0.9526], ["Y", 0.6765, 0.5954, 0.8777], ["Y", 0.5106, 0.4719, 0.7498], ["O", 0.7955, 0.2161, 0.904], ["O", 0.6109, 0.0706, 0.6973], ["O", 0.1311, 0.9659, 0.6839], ["O", 0.3119, 0.5251, 0.7417]]}, "structure_after_r2scan": {"lattice_angstrom": [[10.88, 0.0, 0.0], [0.0, 10.88, 0.0], [0.0, 0.0, 31.183]], "sites_fractional": [["Si", 0.0197, 0.0069, 0.4375], ["Si", 0.2198, 0.2211, 0.4405], ["Si", 0.0541, 0.5494, 0.4371], ["Si", 0.2506, 0.7564, 0.4251], ["Si", 0.4443, 0.9663, 0.441], ["Si", 0.7676, 0.2879, 0.4324], ["Si", 0.5208, 0.5405, 0.4342], ["Si", 0.722, 0.7514, 0.432], ["Si", 0.1303, 0.3802, 0.3969], ["Si", 0.3618, 0.1202, 0.395], ["Si", 0.1201, 0.8826, 0.3874], ["Si", 0.3782, 0.6274, 0.3875], ["Si", 0.6153, 0.3823, 0.3931], ["Si", 0.873, 0.124, 0.3978], ["Si", 0.6046, 0.8855, 0.3932], ["Si", 0.8826, 0.6374, 0.3972], ["Si", 0.0003, 0.2546, 0.3517], ["Si", 0.2505, 0.0026, 0.3466], ["Si", 0.9976, 0.751, 0.3476], ["Si", 0.2511, 0.4952, 0.3485], ["Si", 0.4948, 0.245, 0.3509], ["Si", 0.745, 0.0027, 0.3512], ["Si", 0.5017, 0.7539, 0.3463], ["Si", 0.7576, 0.5047, 0.3511], ["Si", 0.125, 0.125, 0.3053], ["Si", 0.375, 0.375, 0.3053], ["Si", 0.125, 0.625, 0.3053], ["Si", 0.375, 0.875, 0.3053], ["Si", 0.625, 0.125, 0.3053], ["Si", 0.875, 0.375, 0.3053], ["Si", 0.625, 0.625, 0.3053], ["Si", 0.875, 0.875, 0.3053], ["Si", 0.0, 0.0, 0.2617], ["Si", 0.25, 0.25, 0.2617], ["Si", 0.0, 0.5, 0.2617], ["Si", 0.25, 0.75, 0.2617], ["Si", 0.5, 0.0, 0.2617], ["Si", 0.75, 0.25, 0.2617], ["Si", 0.5, 0.5, 0.2617], ["Si", 0.75, 0.75, 0.2617], ["Si", 0.125, 0.375, 0.2181], ["Si", 0.375, 0.125, 0.2181], ["Si", 0.125, 0.875, 0.2181], ["Si", 0.375, 0.625, 0.2181], ["Si", 0.625, 0.375, 0.2181], ["Si", 0.875, 0.125, 0.2181], ["Si", 0.625, 0.875, 0.2181], ["Si", 0.875, 0.625, 0.2181], ["Si", 0.0, 0.25, 0.1744], ["Si", 0.25, 0.0, 0.1744], ["Si", 0.0, 0.75, 0.1744], ["Si", 0.25, 0.5, 0.1744], ["Si", 0.5, 0.25, 0.1744], ["Si", 0.75, 0.0, 0.1744], ["Si", 0.5, 0.75, 0.1744], ["Si", 0.75, 0.5, 0.1744], ["Si", 0.125, 0.125, 0.1308], ["Si", 0.375, 0.375, 0.1308], ["Si", 0.125, 0.625, 0.1308], ["Si", 0.375, 0.875, 0.1308], ["Si", 0.625, 0.125, 0.1308], ["Si", 0.875, 0.375, 0.1308], ["Si", 0.625, 0.625, 0.1308], ["Si", 0.875, 0.875, 0.1308], ["Si", 0.0004, 0.0008, 0.0884], ["Si", 0.2571, 0.2445, 0.088], ["Si", 0.0023, 0.4973, 0.086], ["Si", 0.252, 0.7487, 0.0858], ["Si", 0.5022, 0.9972, 0.0854], ["Si", 0.7535, 0.2474, 0.0869], ["Si", 0.4969, 0.5004, 0.088], ["Si", 0.7533, 0.7441, 0.0869], ["Si", 0.1329, 0.3678, 0.0449], ["Si", 0.3776, 0.1224, 0.041], ["Si", 0.1243, 0.8778, 0.0451], ["Si", 0.3747, 0.6202, 0.0406], ["Si", 0.6232, 0.3736, 0.0469], ["Si", 0.8798, 0.1237, 0.0424], ["Si", 0.6287, 0.8683, 0.0425], ["Si", 0.8759, 0.6178, 0.0411], ["Si", 0.028, 0.2308, 0.0007], ["Si", 0.2248, 0.0204, 0.0004], ["Si", 0.9893, 0.7649, 0.0021], ["Si", 0.2793, 0.46, 0.9999], ["Si", 0.4953, 0.2646, 0.0003], ["Si", 0.7835, 0.9672, 0.0025], ["Si", 0.5249, 0.7228, 0.9989], ["Si", 0.7206, 0.5112, 0.0012], ["O", 0.6318, 0.8453, 0.6563], ["O", 0.5707, 0.4879, 0.6793], ["Ta", 0.7444, 0.1645, 0.6495], ["O", 0.2238, 0.4777, 0.8565], ["O", 0.0353, 0.6584, 0.8415], ["O", 0.8081, 0.3603, 0.4744], ["O", 0.3809, 0.3186, 0.8915], ["O", 0.8539, 0.7625, 0.7885], ["O", 0.1848, 0.6443, 0.6689], ["Ta", 0.6892, 0.3135, 0.8182], ["O", 0.2129, 0.7566, 0.7824], ["O", 0.513, 0.3279, 0.8006], ["O", 0.4229, 0.8442, 0.8686], ["Ta", 0.0307, 0.7555, 0.7957], ["O", 0.3951, 0.5681, 0.5677], ["O", 0.5742, 0.1993, 0.6327], ["Ta", 0.168, 0.019, 0.8488], ["O", 0.9267, 0.5587, 0.6646], ["Ta", 0.2391, 0.9585, 0.6212], ["O", 0.2748, 0.6673, 0.9077], ["O", 0.4389, 0.6798, 0.6442], ["Ta", 0.4898, 0.099, 0.6863], ["O", 0.9029, 0.8377, 0.6637], ["O", 0.0662, 0.164, 0.8466], ["O", 0.4837, 0.8159, 0.7936], ["O", 0.3039, 0.1004, 0.8714], ["O", 0.2448, 0.993, 0.7956], ["O", 0.7842, 0.0111, 0.617], ["O", 0.7068, 0.8594, 0.5553], ["Ta", 0.2875, 0.621, 0.6139], ["O", 0.8196, 0.2402, 0.5977], ["O", 0.5118, 0.3083, 0.5323], ["O", 0.1136, 0.1164, 0.4522], ["O", 0.3269, 0.7929, 0.7153], ["Ta", 0.1178, 0.332, 0.8332], ["O", 0.674, 0.9222, 0.783], ["O", 0.9799, 0.9168, 0.4771], ["Y", 0.8925, 0.2785, 0.7403], ["O", 0.5537, 0.6883, 0.731], ["O", 0.176, 0.8915, 0.8881], ["Ta", 0.224, 0.6513, 0.7271], ["O", 0.1255, 0.1256, 0.9831], ["O", 0.1179, 0.3268, 0.6668], ["O", 0.7213, 0.3851, 0.7632], ["Y", 0.7948, 0.4569, 0.6237], ["O", 0.629, 0.6213, 0.9824], ["O", 0.5913, 0.2304, 0.8653], ["O", 0.474, 0.0308, 0.4861], ["O", 0.4971, 0.5462, 0.8924], ["O", 0.4833, 0.0631, 0.8161], ["O", 0.9263, 0.1259, 0.6611], ["Ta", 0.4773, 0.3632, 0.6421], ["Ta", 0.5888, 0.6831, 0.6703], ["Ta", 0.1848, 0.3479, 0.6163], ["Ta", 0.0082, 0.9807, 0.6894], ["O", 0.8031, 0.195, 0.8002], ["Ta", 0.5696, 0.9316, 0.8455], ["O", 0.3479, 0.2721, 0.6065], ["O", 0.6333, 0.6351, 0.4455], ["O", 0.0602, 0.7103, 0.9617], ["Ta", 0.6594, 0.121, 0.9155], ["O", 0.7837, 0.3129, 0.6782], ["O", 0.5856, 0.4294, 0.6008], ["Ta", 0.6716, 0.7426, 0.778], ["O", 0.7465, 0.4228, 0.9597], ["O", 0.2819, 0.2537, 0.4856], ["O", 0.719, 0.6541, 0.6256], ["Ta", 0.8611, 0.5063, 0.5129], ["O", 0.0808, 0.2341, 0.5836], ["O", 0.6842, 0.5234, 0.5276], ["O", 0.0438, 0.6211, 0.7451], ["O", 0.3452, 0.851, 0.4509], ["Ta", 0.3524, 0.8855, 0.7656], ["Ta", 0.3422, 0.4836, 0.9007], ["Ta", 0.8688, 0.3787, 0.9169], ["O", 0.915, 0.8006, 0.5789], ["O", 0.4633, 0.506, 0.4808], ["Ta", 0.928, 0.6908, 0.7], ["O", 0.759, 0.4194, 0.8587], ["O", 0.0567, 0.9862, 0.6186], ["O", 0.9438, 0.0701, 0.7384], ["O", 0.5303, 0.0116, 0.9008], ["O", 0.2502, 0.7937, 0.6036], ["Y", 0.0714, 0.5977, 0.9066], ["O", 0.3968, 0.3721, 0.9848], ["O", 0.2864, 0.9489, 0.9605], ["O", 0.1597, 0.5115, 0.5944], ["O", 0.7341, 0.0211, 0.9571], ["O", 0.4514, 0.2665, 0.6972], ["O", 0.9103, 0.0313, 0.5437], ["O", 0.2261, 0.4803, 0.9505], ["O", 0.029, 0.3599, 0.785], ["O", 0.0136, 0.488, 0.4824], ["O", 0.0188, 0.3913, 0.8813], ["Y", 0.8463, 0.0006, 0.8032], ["O", 0.1568, 0.6567, 0.4494], ["Ta", 0.7685, 0.8324, 0.6102], ["O", 0.5662, 0.212, 0.9578], ["O", 0.884, 0.6782, 0.5101], ["Ta", 0.5221, 0.4727, 0.5375], ["O", 0.7677, 0.6834, 0.7202], ["O", 0.397, 0.0109, 0.6453], ["O", 0.2644, 0.0388, 0.5719], ["O", 0.0283, 0.8375, 0.7279], ["O", 0.3335, 0.464, 0.646], ["Ta", 0.4177, 0.2125, 0.8426], ["Ta", 0.9526, 0.1163, 0.592], ["O", 0.7237, 0.0174, 0.8616], ["Y", 0.3865, 0.154, 0.5302], ["O", 0.9052, 0.4634, 0.566], ["Ta", 0.3301, 0.8269, 0.9174], ["O", 0.9744, 0.3153, 0.9615], ["O", 0.7488, 0.8389, 0.4735], ["O", 0.2746, 0.2751, 0.8124], ["O", 0.884, 0.8651, 0.9873], ["O", 0.8694, 0.5611, 0.9109], ["O", 0.6666, 0.7777, 0.8461], ["O", 0.6335, 0.5879, 0.8028], ["O", 0.0259, 0.9173, 0.8202], ["O", 0.4262, 0.0158, 0.7332], ["Ta", 0.864, 0.853, 0.5201], ["O", 0.463, 0.775, 0.9551], ["Y", 0.6832, 0.6014, 0.8782], ["Y", 0.5297, 0.4762, 0.7504], ["O", 0.8038, 0.2222, 0.9038], ["O", 0.6601, 0.0797, 0.697], ["O", 0.1769, 0.0004, 0.6836], ["O", 0.3307, 0.5321, 0.7414]]}, "definitions": "The barrier for holes is the channel's valence edge less the insulator's, and that for electrons is the insulator's conduction edge less the channel's. By our own rule, the glass's valence edge passes over one filled level for every 20 anions, which in oxides usually puts it 0.2 to 0.7 eV under the highest, and with nitrogen can put it further. Its conduction edge passes over up to as many empty levels that are spread over fewer than ten atoms.", "run_times": ["r²SCAN and HSE06 on the channel's crystal in our DFT code (8 atoms): 26 s on 16 vCPUs (Intel Xeon).", "melt, quench and vibrations of the glass with PET-MAD, 6 runs (99 atoms): 1,159 to 2,492 s each on 4 vCPUs (AMD EPYC, Intel Xeon).", "r²SCAN relaxation of the glass in our DFT code, 6 runs (99 atoms): 208 to 518 s each on 16 vCPUs (AMD EPYC, Intel Xeon).", "levels of the glass in our DFT code, once with HSE06 and twice with dielectric-dependent PBE0, 6 runs (99 atoms): 199 to 825 s each on 16 vCPUs (AMD EPYC, Intel Xeon).", "melt and quench of the insulator on the channel with PET-MAD, 10 runs (216 atoms): 879 to 1,238 s each on 16 vCPUs (AMD EPYC).", "r²SCAN relaxation of the stack in our DFT code, 10 runs (216 atoms): 100 to 479 s each on 16 vCPUs (Intel Xeon)."]}